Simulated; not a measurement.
{"title": "A matched pair for the selective deposition of Mo: MoOF₄, with no inhibitor, on Si₃N₄ and on SiO₂", "precursor": "MoOF₄ [tetrafluorooxomolybdenum]", "co-reactant": "H₂ [hydrogen]", "series": ["Selective deposition: MoOF₄ [tetrafluorooxomolybdenum], with no inhibitor, on two surfaces. The first is each member in turn, and the second is amorphous SiO₂ with 4.1 OH per nm²", "Selective deposition: each precursor, with no inhibitor, on two surfaces. The first is amorphous Si₃N₄ with 4.3 NH₂ and 4.3 NH per nm², and the second is amorphous SiO₂ with 4.1 OH per nm²"], "method": "Plane-wave PAW DFT, on periodic slabs. Learned potentials quenched any glass and proposed the poses and paths, and r²SCAN+rVV10 refined the lowest, so it gives the structures, bond lengths and charges. The other functionals' energies are single points on those structures, with hybrids only where the slab has a gap. A lower pose or path may exist, and only a few sorts of first reaction were searched.", "known_errors": "Such calculations failed our test of whether they predict a measured selectivity. A kinetic rule, which we fixed beforehand, turned their energies into a call of growth on one surface, on the other, or with no selectivity. It was right for 22 of 50 published cases (44%), where always saying “no selectivity” is right for 25. Of the 25 selective cases it got 6 and had 3 backwards, and it called 9 of the other 25 selective. Where all the functionals agreed it was right for 19 of 38. On 24 further cases it got 11, as does that same guess. This tests the slabs, the energies and that rule together, and says nothing of any one energy's accuracy. The simpler comparisons of rates that are given here weren't tested themselves, and neither they nor the methods' agreement should be read as a forecast of whether or where a film grows. Each surface is one small, ideal patch, which is taken to stay as it is. A rate is that of the most reactive site that was found, however scarce, so a face with few such sites can seem as reactive as one with many. Steps, grain boundaries, dirt, later reactions, the precursor's decomposition in the gas and the growth of nuclei are left out, so a ratio of first steps' rates isn't a film's selectivity. This method's transition states missed our check against measurements: r²SCAN+rVV10 put 18 of 19, mostly of small molecules on silicon and metals, lower against the gas than experiments do, and was off by 0.38 eV on average (76% of their mean size, or 3.7 decades in a rate at 250 °C), and rev-vdW-DF2 by 0.30 eV (59%). A second check judged r²SCAN+rVV10's mean errors by pass marks that we fixed beforehand. Its measurements are mostly of small molecules, and its desorptions mostly of weakly bound ones, near 200 K. The 55 free-energy barriers to desorption from metals were 22% off, mostly too high, which passes, but is no better than guessing one value for all (rev-vdW-DF2 was 30% off, mostly too low, and misses). Without Au and Ag r²SCAN+rVV10's error is 32%, which would miss. The 31 on bare oxides and graphite were 18% off, which passes (rev-vdW-DF2 was 29% off, and misses). The 20 prefactors of desorption were 1.5 decades off, mostly too high, which only just passes, but is no better than guessing one value for all. The 16 free-energy barriers to a first reaction on metals were 26% off, mostly too low, which misses (rev-vdW-DF2 was 26% off, mostly too low, and misses). The 14 free-energy barriers to a layer's decomposition on metals were 51% off, mostly too high, which misses, and is no better than guessing one value for all (rev-vdW-DF2 was 50% off, and misses). The worst was four times too high, in a perfect layer that left its fragments no free site, and 3 more layers gave no value. The 10 chances that a precursor reacts at a collision were 4.2 decades off, too high in 8, which misses, and is no better than guessing one value for all (rev-vdW-DF2 was 4.0 decades off, too high in 8, and misses). About half of those references are our estimates from the dose that saturates a face, whereas the calculation is for its best site. The 12 chances that H₂ or CH₄ reacts at a collision with a metal were 1.6 decades off, too high in 12, which passes (rev-vdW-DF2 was 1.0 decades off, too high in 10, and passes). The 43 full layers' densities were 27% off, which misses. On metals the outcome was right for 42 of 43 molecules that react on heating, and 18 of 27 that leave whole, which misses. Another 5 of its slowest cases hadn't ended. No rate was checked for a precursor of Mo, Ru or Hf, on a native oxide, or for any precursor on a layer. The Si₃N₄ slab isn't in its lowest form. The values here count from the slab as it was prepared, unless they say otherwise. The SiO₂ slab isn't in its lowest form. The values here count from the slab as it was prepared, unless they say otherwise.", "definitions": "Energies are electronic ones, in eV, with no zero-point term. A binding energy, a top and a reaction energy count from the surface and the molecule apart, and are negative where they lie lower. A reaction's top is its highest saddle, or what stands in for one, and its products may lie higher still. Its barrier is that top above the whole molecule's bound state, as it's given. No barrier was searched between that state and the gas or a path's start, so the desorption barrier is taken as the binding's size. A reaction's values are those of the site where its path was followed, and its product may lie lower at another. A table of the fastest reaction's rates takes each method's own fastest at each temperature. A star marks what is bound to the surface, and ·H a molecule or ligand that has taken up a hydrogen.", "rates": {"about": "Rates are by transition-state theory, from each named method's energies on r²SCAN+rVV10's structures, with a value for each temperature. The spread is the range of the methods' logarithms. rev-vdW-DF2 and optB88-vdW are close kin, so their agreement shows little. Gases are ideal, with their translation, rigid rotation, symmetry number and spin. Calculated vibrations are r²SCAN+rVV10's harmonic ones, of the whole molecule and of the surface's light atoms that it engages. A small imaginary one counts as real, and any under 50 cm⁻¹ is raised to that. Estimated vibrations come from a rule of ours, which turns a gas's rigid motions into soft vibrations and is fitted to calculated ones, so their prefactors are only typical ones. On 919 calculated states, most of them outside that fit, it misses the free energy's thermal part by 12% on average (about 13-fold in a rate at 280 °C), and by far more with bulky ligands, so it's shifted to match a like calculated state where there is one. Where H₂ meets a precursor's fragment, the estimate for a top or an added product is instead the median of the like calculated ones, which misses those by 7% on average. Every site is taken to cover 0.2 nm², to match the calculated one, to ignore its neighbours and to trap each molecule that strikes it while it's empty. Desorption follows from that by detailed balance. “At once” marks a constant over kT/h, about 10¹³ s⁻¹, where this theory fails and no spread is given. A reaction's rate is how fast an unreacted site is converted for good, if that were its only reaction. A product can fall back until its by-product leaves, or until a further step uses it up, which is assumed to take a second. Only the time that a site spends unreacted is counted, so a rate can exceed that step's. The rate includes the wait for a molecule, so it can't exceed the collisions, and methods that all reach that limit may still differ on the barrier. Tunnelling, other conformers and a weakly bound molecule's free gliding are left out, so the spread isn't the whole error. These are single steps on an ideal face, and not rates of growth.", "celsius": [250, 400, 550], "pressures_Pa": {"co-reactant": 100}}, "surfaces": {"Si₃N₄": {"is": "amorphous Si₃N₄ with 4.3 NH₂ and 4.3 NH per nm²", "note": "This is one patch of 1.2 nm² of one glass, whose sites differ from each other and from other patches'. Its top has tetrahedra that share an edge, which may be unusually reactive.", "slab's_band_edges_from_the_vacuum_eV": {"r²SCAN+rVV10": {"highest_filled": -4.53, "lowest_empty": -0.76}, "HSE06-D3(BJ)": {"highest_filled": -5.15, "lowest_empty": -0.75}}}, "SiO₂": {"is": "amorphous SiO₂ with 4.1 OH per nm²", "note": "This is one patch of 1.5 nm² of one glass, whose sites differ from each other and from other patches'. It has strained small rings, and hollows about 5 Å deep.", "slab's_band_edges_from_the_vacuum_eV": {"r²SCAN+rVV10": {"highest_filled": -8.15, "lowest_empty": -1.93}, "HSE06-D3(BJ)": {"highest_filled": -9.09, "lowest_empty": -1.75}}}}, "precursor_on_the_clean_surfaces": {"Si₃N₄": {"cell": "1.16 nm², 105 atoms before the gas, 1×1 k-points and 570 eV", "doubts": ["Some of these results are doubtful; see the notes after them."], "whole_molecule": {"held_by": "1 bond between its Mo and the face's N and 1 hydrogen bond between its F and the face's H", "shortest_distances_Å": {"its Mo to the face's N": 2.41, "its F to the face's H": 2.14}, "bader_charge_of_the_bound_molecule_e": -0.18, "binding_energy_eV": {"r²SCAN+rVV10": -1.54, "rev-vdW-DF2": -1.34, "optB88-vdW": -1.53, "HSE06-D3(BJ)": -1.61, "spread": "0.27 eV (18%)"}, "vibrations": "calculated", "desorption": {"log10_prefactor_per_second_at_400_C": 16.9, "log10_rate_constant_per_second": {"r²SCAN+rVV10": [3.4, 6.4, 8.3], "rev-vdW-DF2": [5.3, 7.9, 9.5], "optB88-vdW": [3.5, 6.5, 8.4], "HSE06-D3(BJ)": [2.7, 5.9, 7.9], "spread": [2.6, 2.0, 1.6]}}}, "fastest_reaction_by_r²SCAN+rVV10_at_400_C": {"equation": "N–H* + MoOF₄ → N–MoOF₃* + HF", "sort": "exchange of its F with the face's N–H", "lengths_at_its_top_Å": {"N–H, parting": 4.7, "Mo–F, parting": 4.32, "Mo–N, forming": 1.88}, "reaction_energy_with_the_by_product_in_the_gas_eV": {"r²SCAN+rVV10": -0.35, "rev-vdW-DF2": -0.32, "optB88-vdW": -0.43, "HSE06-D3(BJ)": -0.65, "spread": "0.33 eV (94%)"}, "the_same_with_the_product_settled_to_a_lower_form_which_the_rates_do_not_use_eV": {"r²SCAN+rVV10": -0.56, "rev-vdW-DF2": -0.5, "HSE06-D3(BJ)": -0.81}, "desorption_barrier_of_the_by_product_eV": {"r²SCAN+rVV10": 0.57, "rev-vdW-DF2": 0.54, "optB88-vdW": 0.57, "HSE06-D3(BJ)": 0.54, "spread": "0.03 eV (5%)"}, "vibrations": "calculated and estimated", "log10_prefactor_per_second_at_400_C": 14.2}, "other_reactions": [{"equation": "MoOF₄ → MoOF₃* + F*, opening one of the face's Si–N bonds", "r²SCAN+rVV10": {"reaction_energy_eV": -1.67}, "notes_on_the_results": {"doubts": ["At 400 °C its product mostly falls back."]}}, {"equation": "MoOF₄ → MoOF₃* + F*", "r²SCAN+rVV10": {"reaction_energy_eV": -2.1}, "notes_on_the_results": {"doubts": ["Bonds other than its own changed too, and the energies include that."]}}, {"equation": "N–H* + MoOF₄ → N–MoF₄(OH)*", "doubts": ["Some of these results are doubtful; see the notes after them."], "r²SCAN+rVV10": {"reaction_energy_eV": -0.33}, "notes_on_the_results": {"doubts": ["At 400 °C its product mostly falls back.", "Its saddle is very loose, or another motion's."]}}], "notes_on_the_results": {"doubts": ["In r²SCAN+rVV10 the bound molecule closes the slab's gap, so part of an electron has probably moved between them, and the binding may depend more than usual on the cell and the functional."]}}, "SiO₂": {"cell": "1.45 nm², 101 atoms before the gas, 1×1 k-points and 570 eV", "whole_molecule": {"held_by": "1 bond between its Mo and the face's O and 1 hydrogen bond between its F and the face's H", "shortest_distances_Å": {"its Mo to the face's O": 2.35, "its F to the face's H": 1.87}, "its_most_stretched_bond": "Mo–F, by 3%", "bader_charge_of_the_bound_molecule_e": -0.07, "binding_energy_eV": {"r²SCAN+rVV10": -1.06, "rev-vdW-DF2": -0.86, "optB88-vdW": -0.98, "HSE06-D3(BJ)": -0.99, "ωB97M-V": -1.02, "spread": "0.20 eV (19%)"}, "vibrations": "calculated", "desorption": {"log10_prefactor_per_second_at_400_C": 17.1, "log10_rate_constant_per_second": {"r²SCAN+rVV10": [8.1, 10.2, 11.4], "rev-vdW-DF2": [10.1, 11.7, 12.7], "optB88-vdW": [8.9, 10.7, 11.9], "HSE06-D3(BJ)": [8.8, 10.7, 11.8], "ωB97M-V": [8.5, 10.4, 11.6], "spread": [2.0, 1.5, 1.3]}}}, "fastest_reaction_by_r²SCAN+rVV10_at_400_C": {"equation": "O–H* + MoOF₄ → O–MoOF₃* + HF", "sort": "exchange of its F with the face's O–H", "lengths_at_its_top_Å": {"O–H, parting": 1.03, "H–F, forming": 1.41, "Mo–O, forming": 2.06}, "reaction_energy_with_the_by_product_in_the_gas_eV": {"r²SCAN+rVV10": -0.51, "rev-vdW-DF2": -0.34, "optB88-vdW": -0.46, "HSE06-D3(BJ)": -0.55, "ωB97M-V": -0.55, "spread": "0.21 eV (41%)"}, "desorption_barrier_of_the_by_product_eV": {"r²SCAN+rVV10": 0.29, "rev-vdW-DF2": 0.25, "optB88-vdW": 0.25, "HSE06-D3(BJ)": 0.2, "ωB97M-V": 0.18, "spread": "0.11 eV (38%)"}, "vibrations": "calculated", "log10_prefactor_per_second_at_400_C": 12.5}, "other_reactions": [{"equation": "O–H* + MoOF₄ → O–MoF₄(OH)*", "r²SCAN+rVV10": {"reaction_energy_eV": -0.4}, "notes_on_the_results": {"doubts": ["At 400 °C its product mostly falls back."]}}, {"equation": "MoOF₄ → MoOF₃* + F*, opening one of the face's Si–O bonds", "r²SCAN+rVV10": {"reaction_energy_eV": -1.48}, "notes_on_the_results": {"doubts": ["At 400 °C its product mostly falls back."]}}]}}, "co_reactant_on_what_the_precursor_leaves_at_250_C": {"Si₃N₄": {"cell": "1.16 nm², 109 atoms before the gas, 1×1 k-points and 570 eV", "whole_molecule": {"held_by": "no bond or hydrogen bond, going by distances", "shortest_distances_Å": {"its H to the face's F": 2.53}, "bader_charge_of_the_bound_molecule_e": 0.0, "binding_energy_eV": {"r²SCAN+rVV10": -0.08, "rev-vdW-DF2": -0.08, "optB88-vdW": -0.11, "HSE06-D3(BJ)": -0.11, "spread": "0.03 eV"}, "vibrations": "calculated", "desorption": {"log10_prefactor_per_second_at_400_C": 12.8, "log10_rate_constant_per_second": {"r²SCAN+rVV10": ["at once", 13.0, 13.0], "rev-vdW-DF2": ["at once", 13.0, 13.0], "optB88-vdW": [12.8, 12.8, 12.8], "HSE06-D3(BJ)": [12.8, 12.8, 12.8], "spread": [null, 0.2, 0.2]}}}, "fastest_reaction_by_r²SCAN+rVV10_at_400_C": {"equation": "MoOF₃* + H₂ → MoHOF₂* + HF", "doubts": ["Where a top has no imaginary vibration, its softest one is taken as the reaction's.", "Some of these results are doubtful; see the notes after them."], "sort": "transfer of its hydrogen to the fragment's F", "lengths_at_its_top_Å": {"H–H, parting": 0.86, "Mo–F, parting": 1.93, "Mo–H, forming": 1.99}, "barrier_eV": {"r²SCAN+rVV10": 1.49, "rev-vdW-DF2": 1.47, "optB88-vdW": 1.53, "HSE06-D3(BJ)": 1.48, "spread": "0.06 eV (4%)"}, "top_eV": {"r²SCAN+rVV10": 1.41, "rev-vdW-DF2": 1.39, "optB88-vdW": 1.42, "HSE06-D3(BJ)": 1.38, "spread": "0.04 eV (3%)"}, "reaction_energy_with_the_by_product_in_the_gas_eV": {"r²SCAN+rVV10": 1.26, "rev-vdW-DF2": 1.18, "optB88-vdW": 1.25, "HSE06-D3(BJ)": 0.96, "spread": "0.30 eV (24%)"}, "desorption_barrier_of_the_by_product_eV": {"r²SCAN+rVV10": 0.55, "rev-vdW-DF2": 0.48, "optB88-vdW": 0.5, "HSE06-D3(BJ)": 0.45, "spread": "0.10 eV (18%)"}, "vibrations": "calculated", "log10_prefactor_per_second_at_400_C": 9.6, "notes_on_the_results": {"doubts": ["Its top has no imaginary vibration among the atoms that were moved, so it's very flat, or needs more of the face to move."]}}, "log10_rate_of_the_fastest_reaction_per_site_per_second": {"r²SCAN+rVV10": [-11.3, -8.2, -6.2], "rev-vdW-DF2": [-11.1, -8.0, -6.0], "optB88-vdW": [-11.4, -8.3, -6.2], "HSE06-D3(BJ)": [-11.0, -7.9, -6.0], "spread": [0.4, 0.4, 0.2]}, "other_reactions": [{"equation": "MoOF₃* + H₂ → MoHF₃(OH)*", "r²SCAN+rVV10": {"top_eV": 2.2, "reaction_energy_eV": 1.29}, "notes_on_the_results": {"doubts": ["At 400 °C its product mostly falls back."]}}]}, "SiO₂": {"cell": "1.45 nm², 105 atoms before the gas, 1×1 k-points and 570 eV", "whole_molecule": {"held_by": "no bond or hydrogen bond, going by distances", "shortest_distances_Å": {"its H to the face's Si": 3.41}, "bader_charge_of_the_bound_molecule_e": 0.0, "binding_energy_eV": {"r²SCAN+rVV10": -0.09, "rev-vdW-DF2": -0.11, "optB88-vdW": -0.15, "HSE06-D3(BJ)": -0.12, "ωB97M-V": -0.11, "spread": "0.06 eV"}, "vibrations": "calculated", "desorption": {"log10_prefactor_per_second_at_400_C": 12.0, "log10_rate_constant_per_second": {"r²SCAN+rVV10": [12.2, 12.2, 12.1], "rev-vdW-DF2": [12.1, 12.1, 12.0], "optB88-vdW": [11.6, 11.7, 11.8], "HSE06-D3(BJ)": [11.9, 12.0, 12.0], "ωB97M-V": [12.0, 12.1, 12.0], "spread": [0.6, 0.3]}}}, "fastest_reaction_by_r²SCAN+rVV10_at_400_C": {"equation": "MoOF₃* + H₂ → MoHOF₂* + HF", "sort": "transfer of its hydrogen to the fragment's F", "lengths_at_its_top_Å": {"H–H, parting": 0.94, "H–F, forming": 1.21, "Mo–H, forming": 1.88}, "barrier_eV": {"r²SCAN+rVV10": 1.71, "rev-vdW-DF2": 1.74, "optB88-vdW": 1.83, "HSE06-D3(BJ)": 1.79, "ωB97M-V": 1.84, "spread": "0.13 eV (8%)"}, "top_eV": {"r²SCAN+rVV10": 1.61, "rev-vdW-DF2": 1.63, "optB88-vdW": 1.68, "HSE06-D3(BJ)": 1.67, "ωB97M-V": 1.73, "spread": "0.12 eV (7%)"}, "reaction_energy_with_the_by_product_in_the_gas_eV": {"r²SCAN+rVV10": 1.4, "rev-vdW-DF2": 1.32, "optB88-vdW": 1.38, "HSE06-D3(BJ)": 1.09, "ωB97M-V": 1.11, "spread": "0.31 eV (22%)"}, "desorption_barrier_of_the_by_product_eV": {"r²SCAN+rVV10": 0.21, "rev-vdW-DF2": 0.08, "optB88-vdW": 0.09, "HSE06-D3(BJ)": 0.02, "ωB97M-V": 0.12, "spread": "0.19 eV (90%)"}, "vibrations": "calculated", "log10_prefactor_per_second_at_400_C": 9.5}, "log10_rate_of_the_fastest_reaction_per_site_per_second": {"r²SCAN+rVV10": [-12.6, -9.1, -6.8], "rev-vdW-DF2": [-12.8, -9.2, -6.9], "optB88-vdW": [-13.3, -9.6, -7.2], "HSE06-D3(BJ)": [-13.2, -9.5, -7.2], "ωB97M-V": [-13.8, -9.9, -7.5], "spread": [1.2, 0.8, 0.7]}, "other_reactions": [{"equation": "MoOF₃* + H₂ → MoHF₃(OH)*", "r²SCAN+rVV10": {"top_eV": 2.19, "reaction_energy_eV": 1.19}, "notes_on_the_results": {"doubts": ["At 400 °C its product mostly falls back."]}}]}}, "comparison": {"about": "These are calculated steps on ideal slabs, and no forecast of whether or where a film grows, even where the methods agree. A rule that we built on such steps called 22 of 50 published cases of selective deposition rightly (44%), where always saying “no selectivity” gets 25. What follows comes from the same states as the rates above. The precursor's uptake is how often an empty site gains it for at least a second. Where the bound molecule stays that long, every collision is assumed to count, less any that a calculated saddle before that state turns back. Otherwise it's the collisions times the chance of its likeliest reaction that leaves its central atom there. It has a range where a product can fall back or carry that atom off, or where the whole molecule, if it ignored its neighbours, would fill most sites but leaves within a second, as the further step that uses that state up takes a second or no time. Where r²SCAN+rVV10 has a by-product leave within that second, its calculated exit is the further step, and gives no range.", "log10_of_the_precursor's_uptake_on_Si₃N₄_over_that_on_SiO₂": {"r²SCAN+rVV10": [0.0], "rev-vdW-DF2": [0.7, 1.4, 1.8], "optB88-vdW": [0.1, 0.8, 1.4], "HSE06-D3(BJ)": [0.2, 1.6]}, "at_400_C": "By r²SCAN+rVV10, on Si₃N₄ the precursor is taken up by reacting (N–H* + MoOF₄ → N–MoOF₃* + HF), at about 10^4 s⁻¹. On SiO₂ the precursor is taken up by reacting (O–H* + MoOF₄ → O–MoOF₃* + HF), at about 10^4 s⁻¹. Its calculated uptake is within tenfold on the two by r²SCAN+rVV10 and optB88-vdW, but at least tenfold faster on Si₃N₄ by rev-vdW-DF2 and HSE06-D3(BJ). It's over 1 s⁻¹ on both by all 4 methods."}, "run_times": {"about": "Measured hours of all the calculations that this pair draws on, most of which other records share. A card is a GPU.", "programs": ["dft", "dft", "PET-MAD-S 1.6.0", "simple-dftd3 1.7"], "r²SCAN+rVV10": {"core_hours": 209.94}, "rev-vdW-DF2": {"core_hours": 15.07}, "optB88-vdW": {"core_hours": 20.35}, "HSE06-D3(BJ)": {"core_hours": 24.09, "card_hours": 0.12}, "ωB97M-V": {"core_hours": 12.84, "card_hours": 0.14}, "searches, and other runs": {"core_hours": 294.64, "card_hours": 0.26}}}